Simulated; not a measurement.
{"formula": "Sc4SiS2", "space_group": "Cmcm", "property": "optical response and colour of a metal", "method": {"name": "r²SCAN", "program": "dft", "known_error": "In our tests on 21 metals, its reflectance near 633 nm missed the measured one by 4 percentage points in the median, but by 19 to 28 in copper, TiN and AuAl₂, and in an earlier test by 38 in VN."}, "notes": ["The spectrum is that of independent particles, without local fields or spin–orbit coupling. The free electrons' damping isn't calculated, but taken as 0.1 eV. The transitions between bands are smeared by 0.1 eV, and their lifetimes, which would smooth peaks and dips, are left out.", "A reflectance is a flat surface's at normal incidence, and the colour is that of its mirror reflection in daylight. They and ε are means over polarisations. The film is free-standing and has that mean ε, and the sunlight is AM1.5G. The sphere is far smaller than the wavelength, and a value for a range is a mean over photon energy. The dip is the lowest clear local minimum from 390 to 750 nm, and its place is only rough.", "The lowest plasmon is taken as the first energy at which ε₁ rises through zero with an ε₂ under 2, or under 5 if that zero is sharp. The strongest peak of energy loss can lie far higher. Over 8 eV ε₁ often grazes zero, so the plasmon can be many eV wide, and another zero could have counted. Its energy hasn't been tested against measurement."], "structure": {"cell": {"a": 3.715, "b": 11.956, "c": 12.155}, "sites": [["Sc", "4a", 0, 0, 0], ["Sc", "4c", 0, 0.4469, 0.25], ["Sc", "8f", 0, 0.2728, 0.6237], ["Si", "4c", 0, 0.108, 0.25], ["S", "8f", 0, 0.3643, 0.0608]], "relaxed_in": "r²SCAN", "starting_structure": "a calculated one from the Alexandria database"}, "values": {"unscreened_plasma_energy_of_free_electrons_eV": 2.4, "least_unscreened_plasma_energy_over_polarisations_eV": 1.97, "polarisation_of_plasmon_and_onset": "along a", "lowest_plasmon_eV": 17.56, "interband_onset_eV": null, "reflectance_percent": {"450 nm": 41, "550 nm": 39, "633 nm": 39, "650 nm": 39}, "permittivity_at_633_nm": {"ε1": 3.4, "ε2": 11}, "dip_in_reflectance": {"wavelength_nm": 580, "reflectance_percent": 39}, "interband_ε2": {"0.5 eV": 51, "0.75 eV": 36, "1 eV": 23, "1.25 eV": 15, "1.5 eV": 12, "2 eV": 11, "3 eV": 9.6, "5 eV": 7.0}, "colour_CIELAB": {"L*": 69, "a*": -2, "b*": -1, "C*": 2}, "sunlight_absorbed_by_an_opaque_piece_percent": 52, "daylight_through_a_10_nm_film_percent": 36, "width_of_hyperbolic_range_eV": 0.0, "absorption_of_a_small_sphere_in_water_um2_per_um3": {"400 to 700 nm": 19, "700 to 1350 nm": 9.3}, "mean_interband_ε2_from_800_to_2500_nm": 25}, "ground_state": {"method": "r²SCAN", "program": "dft", "energy_above_hull_meV_per_atom": 35, "magnetic_order": "none"}, "notes_on_the_results": {"notes": ["The free electrons' plasma energy is 2.40 eV (2.7 along a, 2.4 along b and 2.0 along c). The plasmon is given for light polarised along a, where the crystal conducts best. That polarisation's ε₁ first rises through zero at 1.81 eV, but with an ε₂ of 8.1 that is too damped to count as a plasmon. The lowest zero that is sharp, or has little loss, is the plasmon at 17.56 eV.", "Up to 8 eV, the mean ε₂ of the transitions between bands has a local peak of 7.3 at 4.9 eV. For light polarised along a, the ε₂ of the transitions between bands is already over 1 at 0.3 eV, the lowest energy that is looked at, so no onset is given. A clear window, in which it stays under 1 just above the plasmon, is looked for only where the plasmon lies under 5 eV.", "At 633 nm, depending on the polarisation, it reflects 35% along a, 43% along b and 40% along c, a contrast of 8 points.", "Between 0.5 and 5 eV, a small sphere of it in water absorbs with its most prominent peak at 4.07 eV, where its cross-section for each volume is 48 μm² per μm³ and ε is 0.27 + 5.7i for the polarisation that absorbs most. The sphere's plasmon needs ε₁ near −3.5 and a small ε₂.", "From 2.54 eV to 4.02 eV, ε₁ is negative for one polarisation and positive for another, and that is the widest of several such stretches. But to count as hyperbolic it has to be larger in size than ε₂ in both, and no such range is 0.05 eV wide. Within that stretch it comes nearest at 3.70 eV, where ε is −0.06 + 6.0i along a, 1.0 + 6.7i along b and −1.1 + 7.3i along c."]}, "run_times": {"this_property": ["r²SCAN single point with independent-particle optics (14 atoms, 240 k-points, 118 empty bands): 42 min on 4 vCPUs (AMD EPYC)."]}}